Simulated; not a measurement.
{"series": "Binding of C₂H₇NO, to give Sn(II) with n × ethanolamine, at a net charge of +2", "what_changes": "the number of ligands, n", "about": "These values are gathered from the members' own records, and the series may have further members that aren't given here. A pair of members is compared in the methods that have both. The methods disagree on it if two put it in opposite orders, each by more than any stated margin, and it's otherwise too close to tell if one is within that margin. Signs are counted likewise. A percentage is null where the mean size is within the margin. Agreement between methods doesn't show that they're right.", "quantities": [{"quantity": "log₁₀ K of binding, with 12 outer waters", "methods_and_checks": ["Single points in def2-TZVPD and SMD water, with any CCSD(T) in a local approximation (DLPNO) and near its basis limit, on B3LYP-D4's structures and vibrations of the lowest forms that a learned potential proposed, at 25 °C. Any CCSD(T) has ωB97M-V's outer waters. All methods share their arrangements, which scatter by about 6 kJ/mol a solute, so small differences between members may be chance. Against 553 binding constants that were measured, or follow from measured constants, ωB97M-V's values with 12 outer waters were 2.5 powers of ten off on average (50% of their mean size), with a mean error of +1.8. The other methods' average misses were: PBE0-D3(BJ) 3.3, r²SCAN-D4 2.9, CCSD(T) 2.5 (on 131). Between like-charged cases that differ only in the ion or the ligand, the 2741 changes were off by 67% of their measured mean size, and 92% of the 1754 of a power of ten or more had the right sign. Within one oxidation state, the 2708 changes were off by 67% of their measured mean size, and 92% of the 1736 of a power of ten or more had the right sign. The check of ωB97M-V, whose marks were 2 powers of ten, 50% and 85%, was missed."], "members": [{"member": "n = 1", "note": "[Sn(H₂O)₅]²⁺ + C₂H₇NO ⇌ [Sn(C₂H₈NO)(OH)(H₂O)₂]²⁺ + 2 H₂O.", "ωB97M-V": 8.6, "PBE0-D3(BJ)": 8.5, "r²SCAN-D4": 8.1}, {"member": "n = 2", "note": "[Sn(C₂H₈NO)(OH)(H₂O)₂]²⁺ + C₂H₇NO ⇌ [Sn(C₂H₈NO)₂(OH)₂]²⁺ + H₂O.", "ωB97M-V": 0.6, "PBE0-D3(BJ)": 0.9, "r²SCAN-D4": 1.5}], "agreement": {"margin": 0.5, "all methods": {"on_each_member's_sign": {"agree": 2, "disagree": 0}, "on_each_pair's_order": {"agree": 1, "disagree": 0}}, "PBE0-D3(BJ) against ωB97M-V": {"on_each_member's_sign": {"agree": 2, "disagree": 0}, "on_each_pair's_order": {"agree": 1, "disagree": 0}, "mean_difference": 0.1, "mean_absolute_difference_as_percent_of_the_mean_size": 4.3, "mean_absolute_difference_in_changes_between_members_as_percent_of_their_mean_size": 5.0}, "r²SCAN-D4 against ωB97M-V": {"on_each_member's_sign": {"agree": 2, "disagree": 0}, "on_each_pair's_order": {"agree": 1, "disagree": 0}, "mean_difference": 0.2, "mean_absolute_difference_as_percent_of_the_mean_size": 15.2, "mean_absolute_difference_in_changes_between_members_as_percent_of_their_mean_size": 17.5}}}, {"quantity": "log₁₀ K of binding, with no outer waters", "methods_and_checks": ["Single points in def2-TZVPD and SMD water, with any CCSD(T) in a local approximation (DLPNO) and near its basis limit, on B3LYP-D4's structures and vibrations of the lowest forms that a learned potential proposed, at 25 °C. Each species' form was chosen by ωB97M-V, allowing for outer waters, and so needn't be its lowest without them, or in another method. Against 553 binding constants that were measured, or follow from measured constants, ωB97M-V's values with no outer waters were 9.3 powers of ten off on average (185% of their mean size), with a mean error of +9.3. The other methods' average misses were: PBE0-D3(BJ) 10.0, r²SCAN-D4 10.1, LC-ωPBE-D3(BJ) 10.4, CCSD(T) 9.1 (on 188). Between like-charged cases that differ only in the ion or the ligand, the 2741 changes were off by 121% of their measured mean size, and 93% of the 1754 of a power of ten or more had the right sign. Within one oxidation state, the 2708 changes were off by 120% of their measured mean size, and 93% of the 1736 of a power of ten or more had the right sign. The check of ωB97M-V, whose marks were 2 powers of ten, 50% and 85%, was missed."], "members": [{"member": "n = 1", "note": "[Sn(H₂O)₅]²⁺ + C₂H₇NO ⇌ [Sn(C₂H₈NO)(OH)(H₂O)₃]²⁺ + H₂O.", "ωB97M-V": 7.3, "PBE0-D3(BJ)": 8.4, "r²SCAN-D4": 8.5, "LC-ωPBE-D3(BJ)": 8.9, "CCSD(T)": 8.6}, {"member": "n = 2", "note": "[Sn(C₂H₈NO)(OH)(H₂O)₃]²⁺ + C₂H₇NO ⇌ [Sn(C₂H₈NO)₂(OH)₂]²⁺ + 2 H₂O.", "ωB97M-V": 6.5, "PBE0-D3(BJ)": 7.6, "r²SCAN-D4": 7.7, "LC-ωPBE-D3(BJ)": 8.6, "CCSD(T)": 7.8}], "agreement": {"margin": 0.5, "all methods": {"on_each_member's_sign": {"agree": 2, "disagree": 0}, "on_each_pair's_order": {"agree": 0, "disagree": 0, "too_close_to_tell": 1}}, "PBE0-D3(BJ) against ωB97M-V": {"on_each_member's_sign": {"agree": 2, "disagree": 0}, "on_each_pair's_order": {"agree": 1, "disagree": 0}, "mean_difference": 1.1, "mean_absolute_difference_as_percent_of_the_mean_size": 15.9, "mean_absolute_difference_in_changes_between_members_as_percent_of_their_mean_size": 0.0}, "r²SCAN-D4 against ωB97M-V": {"on_each_member's_sign": {"agree": 2, "disagree": 0}, "on_each_pair's_order": {"agree": 1, "disagree": 0}, "mean_difference": 1.2, "mean_absolute_difference_as_percent_of_the_mean_size": 17.4, "mean_absolute_difference_in_changes_between_members_as_percent_of_their_mean_size": 0.0}, "LC-ωPBE-D3(BJ) against ωB97M-V": {"on_each_member's_sign": {"agree": 2, "disagree": 0}, "on_each_pair's_order": {"agree": 0, "disagree": 0, "too_close_to_tell": 1}, "mean_difference": 1.85, "mean_absolute_difference_as_percent_of_the_mean_size": 26.8, "mean_absolute_difference_in_changes_between_members_as_percent_of_their_mean_size": 62.5}, "CCSD(T) against ωB97M-V": {"on_each_member's_sign": {"agree": 2, "disagree": 0}, "on_each_pair's_order": {"agree": 1, "disagree": 0}, "mean_difference": 1.3, "mean_absolute_difference_as_percent_of_the_mean_size": 18.8, "mean_absolute_difference_in_changes_between_members_as_percent_of_their_mean_size": 0.0}}}, {"quantity": "the product's shortest bond from the centre to that ligand, in Å", "methods_and_checks": ["B3LYP-D4 in C-PCM water, with no outer waters. Each species' form was chosen by ωB97M-V, allowing for outer waters, and so needn't be its lowest without them, or in another method."], "members": [{"member": "n = 1", "note": "In [Sn(C₂H₈NO)(OH)(H₂O)₃]²⁺.", "B3LYP-D4": 2.444}, {"member": "n = 2", "note": "In [Sn(C₂H₈NO)₂(OH)₂]²⁺.", "B3LYP-D4": 2.576}]}]}